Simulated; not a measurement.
{"formula": "RbTlNbBr6", "space_group": "C2/c", "property": "magnetic ordering temperature, exchange couplings and magnons", "method": {"name": "r²SCAN+rVV10 fit to collinear orders' energies, with a classical Monte Carlo", "program": "The DFT code and UppASD 6.0.2", "known_error": "On insulators in our tests, it came within a quarter of the measured ordering temperature for 8 of 17, and was mostly too high."}, "notes": ["The couplings are from the energies of collinear orders, with the relaxed crystal held. 13 runs were made, in cells of up to 36 atoms. The k-meshes have 16 to 30 points.", "The Curie–Weiss temperature is much rougher than an ordering temperature, and can have the wrong sign where couplings compete.", "A coupling's neighbours are the number of such pairs that an atom of its first site has, on average.", "With the same couplings, quantum spins S would have mean-field and Curie–Weiss temperatures (S + 1)/S times as large as these classical ones.", "The values leave out spin–orbit coupling.", "The remaining notes are on the crystal's structure and ground state.", "Without a U, the gap in r²SCAN+rVV10 of a compound with moments on an open d shell can be several times too narrow.", "r²SCAN+rVV10 can choose the wrong magnetic order, or give one to a crystal that really has none."], "structure": {"cell": {"a": 7.789, "b": 13.836, "c": 12.344, "beta": 90.27}, "sites": [["Rb", "4a", 0, 0, 0], ["Tl", "4e", 0, 0.3382, 0.25], ["Nb", "4e", 0, 0.6694, 0.25], ["Br", "8f", 0.1256, 0.4625, 0.6269], ["Br", "8f", 0.1344, 0.2012, 0.6265], ["Br", "8f", 0.2227, 0.1723, 0.1322]], "relaxed_in": "r²SCAN+rVV10", "starting_structure": "a calculated one from the Alexandria database"}, "values": {"curie_temperature_K": 18, "mean_field_temperature_K": 24, "curie_weiss_temperature_K": 24, "model_keeps_the_order": true, "magnon_bandwidth_meV": 18, "spin_wave_stiffness_meV_Å2": 107, "exchange_stiffness_pJ_per_m": 0.13, "mean_spins_with_what_they_induce_μB": {"Nb": 1.0}, "chief_couplings": [{"pair": "Nb–Nb", "distance_Å": 7.62, "neighbours": 2, "J_meV": 0.4}, {"pair": "Nb–Nb", "distance_Å": 7.65, "neighbours": 2, "J_meV": 0.01}, {"pair": "Nb–Nb", "distance_Å": 7.75, "neighbours": 2, "J_meV": 0.22}, {"pair": "Nb–Nb", "distance_Å": 7.79, "neighbours": 2, "J_meV": 0.94}, {"pair": "Nb–Nb", "distance_Å": 7.94, "neighbours": 4, "J_meV": 0.74}]}, "ground_state": {"method": "r²SCAN+rVV10", "program": "dft", "energy_above_hull_meV_per_atom": 83, "magnetic_order": "ferromagnetic"}, "notes_on_the_results": {"notes": ["They are fitted to E = −Σ J e·e over pairs of unit vectors, so a positive J favours parallel spins. There are 5 couplings, out to 7.9 Å, which take in those of longer bonds. The fit misses the energies by 0.01 meV per spin, where those energies span 4.4 meV per spin.", "All of one atom's couplings add up to: Nb +6.11 meV.", "In the model this order is stable against every small turn, so no spiral, canting or other order lies lower.", "The magnons are from linear spin-wave theory without anisotropy. Their stiffness is the geometric mean of three principal values that run from 46 to 170 meV Å².", "The remaining notes are on the crystal's structure and ground state.", "The crystal's relaxation began in space group P-31c with 18 atoms in the primitive cell, and didn't keep that symmetry."]}, "run_times": {"this_property": ["r²SCAN+rVV10 single point, 13 runs (spin-polarised): from 23 s (18 atoms, 30 k-points) to 82 s (36 atoms, 16 k-points) on 16 vCPUs (Intel Xeon), summing to 11 min.", "UppASD, classical Heisenberg Monte Carlo temperature scan with the model's ground state and spin waves (2 spins and 12 couplings per cell, supercells of some thousands of spins): 16 s on 16 vCPUs (Intel Xeon).", "Together these used 2.9 vCPU-hours."]}}